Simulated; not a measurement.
{"formula": "PdPtZnIn", "space_group": "F-43m", "property": "optical response and colour of a metal", "method": {"name": "r²SCAN", "program": "dft", "known_error": "In our tests on 21 metals, its reflectance near 633 nm missed the measured one by 4 percentage points in the median, but by 19 to 28 in copper, TiN and AuAl₂, and in an earlier test by 38 in VN."}, "notes": ["The spectrum is that of independent particles, without local fields or spin–orbit coupling. The free electrons' damping isn't calculated, but taken as 0.1 eV. The transitions between bands are smeared by 0.1 eV, and their lifetimes, which would smooth peaks and dips, are left out.", "A reflectance is a flat surface's at normal incidence, and the colour is that of its mirror reflection in daylight. They and ε are means over polarisations. The film is free-standing and has that mean ε, and the sunlight is AM1.5G. The sphere is far smaller than the wavelength, and a value for a range is a mean over photon energy. The dip is the lowest clear local minimum from 390 to 750 nm, and its place is only rough.", "The lowest plasmon is taken as the first energy at which ε₁ rises through zero with an ε₂ under 2, or under 5 if that zero is sharp. The strongest peak of energy loss can lie far higher. Over 8 eV ε₁ often grazes zero, so the plasmon can be many eV wide, and another zero could have counted. Its energy hasn't been tested against measurement."], "structure": {"cell": {"a": 6.333}, "sites": [["Pd", "4a", 0, 0, 0], ["Pt", "4b", 0.5, 0.5, 0.5], ["Zn", "4c", 0.25, 0.25, 0.25], ["In", "4d", 0.75, 0.75, 0.75]], "relaxed_in": "r²SCAN", "starting_structure": "a calculated one from the Alexandria database"}, "values": {"unscreened_plasma_energy_of_free_electrons_eV": 8.0, "lowest_plasmon_eV": 12.03, "interband_onset_eV": null, "reflectance_percent": {"450 nm": 35, "550 nm": 53, "633 nm": 72, "650 nm": 75}, "permittivity_at_633_nm": {"ε1": -8.0, "ε2": 5.1}, "dip_in_reflectance": {"wavelength_nm": 410, "reflectance_percent": 29}, "interband_ε2": {"0.5 eV": 42, "0.75 eV": 12, "1 eV": 4.7, "1.25 eV": 2.6, "1.5 eV": 2.4, "2 eV": 4.3, "3 eV": 5.7, "5 eV": 7.8}, "plasmonic_quality_−ε1/ε2_at_633_nm": 1.6, "colour_CIELAB": {"L*": 79, "a*": 8, "b*": 22, "C*": 24}, "sunlight_absorbed_by_an_opaque_piece_percent": 26, "daylight_through_a_10_nm_film_percent": 55, "absorption_of_a_small_sphere_in_water_um2_per_um3": {"400 to 700 nm": 35, "700 to 1350 nm": 2.1}, "mean_interband_ε2_from_800_to_2500_nm": 9.2}, "ground_state": {"method": "r²SCAN", "program": "dft", "energy_above_hull_meV_per_atom": 62, "magnetic_order": "none"}, "notes_on_the_results": {"notes": ["The mean ε₁ first rises through zero at 2.81 eV, but with an ε₂ of 5.9 that is too damped to count as a plasmon. The lowest zero that is sharp, or has little loss, is the plasmon at 12.03 eV.", "Up to 8 eV, the mean ε₂ of the transitions between bands has local peaks of 8.8 at 3.5 eV, 7.9 at 4.9 eV and 7.0 at 7.4 eV. It is already over 1 at 0.3 eV, the lowest energy that is looked at, so no onset is given. A clear window, in which it stays under 1 just above the plasmon, is looked for only where the plasmon lies under 5 eV.", "Between 0.5 and 5 eV, a small sphere of it in water absorbs with its most prominent peak at 2.30 eV, where its cross-section for each volume is 47 μm² per μm³ and ε is −3.4 + 5.3i. The sphere's plasmon needs ε₁ near −3.5 and a small ε₂."]}, "run_times": {"this_property": ["r²SCAN single point with independent-particle optics (4 atoms, 1,024 k-points, 62 bands, k·p interpolation between the k-points): 21 s on 4 vCPUs (AMD EPYC)."]}}